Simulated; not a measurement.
{"formula": "Mg3IrIn3Ge2", "space_group": "P-62m", "property": "plasma frequency and Fermi velocity", "method": {"name": "r²SCAN", "program": "The DFT code and BoltzTraP2 26.3.1", "known_error": "In our tests on 28 metals, its plasma frequencies missed the measured ones by 13% in the median and were mostly too high, most of all in the magnets Fe and FeSn, at 1.7 and 2.6 times the measured."}, "notes": ["BoltzTraP2 interpolated the bands from 252 irreducible k-points. The sums over the Fermi surface are at 300 K, without spin–orbit coupling. The plasma frequency is Drude's, unscreened. All electrons are taken to have one mean free path λ, which isn't calculated. Correlations that make electrons heavier are left out."], "structure": {"cell": {"a": 7.302, "c": 3.981}, "sites": [["Mg", "3f", 0.3811, 0, 0], ["Ir", "1a", 0, 0, 0], ["In", "3g", 0.7436, 0, 0.5], ["Ge", "2d", "1/3", "2/3", 0.5]], "relaxed_in": "r²SCAN", "starting_structure": "a calculated one from the Alexandria database"}, "values": {"plasma_frequency_eV": 4.85, "rms_fermi_velocity_1e5_m_per_s": 7.64, "resistivity_times_mean_free_path_1e-16_ohm_m2": 16.8, "lowest_plasma_frequency_eV": 4.21, "highest_plasma_frequency_eV": 5.92, "resistivity_times_mean_free_path_along_best_axis_1e-16_ohm_m2": 12.0, "resistivity_times_mean_free_path_along_worst_axis_1e-16_ohm_m2": 21.0}, "ground_state": {"method": "r²SCAN", "program": "dft", "energy_above_hull_meV_per_atom": 77, "magnetic_order": "none"}, "notes_on_the_results": {"notes": ["The plasma frequency is 4.21 eV in the ab plane and 5.92 along c, with a root mean square of 4.85. On their own k-mesh, these sums have 0.31 states per eV and atom at the Fermi level.", "The resistivity times λ is 21.0 × 10⁻¹⁶ Ω m² in the ab plane and 12.0 along c, with a harmonic mean of 16.8."]}, "run_times": {"this_property": ["r²SCAN single point with band energies, 2 runs (9 atoms, 360 k-points): 49 s (bands at 56 k-points) and 67 s (bands at 108 k-points) on 4 vCPUs (Intel Xeon).", "r²SCAN single point with band energies, 3 runs (9 atoms, 360 k-points): from 11 s (bands at 252 k-points) to 37 s (bands at 320 k-points) on 16 vCPUs, summing to 63 s.", "BoltzTraP2, band interpolation and Boltzmann transport, 3 runs (9 atoms, 4 bands): from 6 s (252 irreducible k-points) to 9 s (108 irreducible k-points) on 4 vCPUs (AMD EPYC), summing to 23 s.", "Together these used 26 vCPU-minutes."]}}